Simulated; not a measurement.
{"formula": "La5Sn2O12", "space_group": "C2/m", "property": "magnetic moments under pressure", "method": {"name": "r²SCAN, from cells of slightly less and more volume with the shape and atoms relaxed, at 0 K", "program": "dft", "known_error": "In our tests of r²SCAN on three strongly magnetic metals, the net moment's fall with pressure was within 12% of the measured one in two of them, but three times too small in YFe₂, and in 29 crystals whose d ln m/d ln V was 1 or more, another meta-GGA found no magnetic order in half, and typically differed by a factor of two in the rest."}, "notes": ["The values leave out spin–orbit coupling.", "The remaining notes are on the crystal's structure and ground state.", "Without a U, r²SCAN can turn an insulating oxide or halide with moments into a metal.", "r²SCAN can give a metal moments that are too large, or that the real one lacks, and can choose the wrong order."], "structure": {"cell": {"a": 13.099, "b": 6.216, "c": 7.751, "beta": 107.09}, "sites": [["La", "2a", 0, 0, 0], ["La", "4i", 0.3027, 0, 0.6605], ["La", "4i", 0.3055, 0, 0.1428], ["Sn", "4h", 0, 0.2431, 0.5], ["O", "4i", -0.0001, 0, 0.682], ["O", "4i", 0.4986, 0, 0.6788], ["O", "8j", 0.1556, 0.2482, 0.0757], ["O", "8j", 0.1632, 0.2655, 0.5834]], "relaxed_in": "r²SCAN", "starting_structure": "a calculated one from the Alexandria database"}, "values": {"log_moment_slope_with_log_volume": 0.26, "hydrostatic_bulk_modulus_GPa": 132}, "ground_state": {"method": "r²SCAN", "program": "dft", "energy_above_hull_meV_per_atom": 64, "magnetic_order": "ferromagnetic"}, "notes_on_the_results": {"notes": ["With 2% less and more volume (steps of 0.02 in ln V), and the shape and atoms relaxed, in the same magnetic order, the pressure changes by +2.76 and −2.53 GPa, which is a bulk modulus of 132 GPa. Each 1% of volume changes a by 0.30%, b by 0.29% and c by 0.41%, and the angles too.", "The integral of the spin density's size, which is 0.06 μB per atom, changes by −0.52% when squeezed and by +0.52% when stretched, so d ln m/d ln V is 0.26. The net moment doesn't change."]}, "run_times": {"this_property": ["r²SCAN relaxation in a fixed cell, 7 runs (19 atoms, 300 k-points, spin-polarised): from 50 s (3 steps) to 86 s (4 steps) on 16 vCPUs (AMD EPYC), summing to 8.2 min."]}}